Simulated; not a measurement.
{"formula": "YAlSi", "space_group": "Cmcm", "property": "phonon-limited electrical resistivity", "method": {"name": "Harmonic phonons and their coupling to the electrons by linear response in r²SCAN, without spin–orbit coupling, and then the Boltzmann equation, whose result our own script scales to the converged plasma energy", "program": "dft", "known_error": "In our tests it gave 0.35 to 1.6 times the measured resistivities of 37 compounds, and typically 0.85 times."}, "notes": ["The mesh of phonons stands for a supercell 11 Å wide. The electrons' smearing of 0.4 eV, with which the phonons were calculated, can hide a weak charge-density wave. For the sums over the Fermi surface, the phonons and their coupling were interpolated onto a much denser mesh.", "The resistivity that is given without an axis is the inverse of the conductivity's mean over directions, the mean free path is a mean too, and the plasma energy a root mean square.", "In our tests on 20 superconductors, λ in r²SCAN was typically 1.5 times the value inferred from experiment."], "caution": "Some of these results are doubtful; see the notes after them.", "values": {"resistivity_300K_microohm_cm": 16, "resistivity_by_axis_300K_microohm_cm": {"a": 11, "b": 30, "c": 14}, "resistivity_rise_300K_percent_per_K": 0.39, "resistivity_77K_microohm_cm": 1.6, "resistivity_of_8nm_wire_along_best_of_three_axes_300K_microohm_cm": 26, "current_weighted_mean_free_path_300K_nm": 14, "drude_lifetime_300K_fs": 17, "electronic_thermal_conductivity_by_wiedemann_franz_300K_W_per_m_K": 47, "plasma_energy_eV": 4.3, "plasma_energy_by_axis_eV": {"a": 5.2, "b": 3.1, "c": 4.5}, "root_mean_square_fermi_speed_1e6_m_per_s": 0.71, "states_of_both_spins_at_fermi_level_per_eV_per_atom": 0.28, "electron_phonon_coupling_lambda": 0.27, "transport_electron_phonon_coupling": 0.27, "phonon_energy_below_which_half_of_the_transport_coupling_lies_meV": 26, "phonon_energy_below_which_half_of_the_resistivity_at_77K_lies_meV": 18}, "structure": {"cell": {"a": 3.986, "b": 10.328, "c": 5.709}, "sites": [["Y", "4c", 0, 0.3052, 0.25], ["Al", "4a", 0, 0, 0], ["Si", "4c", 0, 0.5985, 0.25]], "relaxed_in": "r²SCAN", "starting_structure": "a measured one from the Crystallography Open Database"}, "ground_state": {"method": "r²SCAN", "program": "dft", "energy_above_hull_meV_per_atom": 0, "magnetic_order": "none"}, "notes_on_the_results": {"notes": ["In μΩ cm, the resistivity is 1207 times the transport coupling, λ_tr, over the square of the plasma energy in eV, times 0.91 for how fully 300 K excites the phonons, and times 0.99 for the rest: the current favours the states that scatter least, and the bands change within kT of the Fermi level. The rise with temperature and the value at 77 K are by Ziman's formula, which at 77 K lay 10 to 80% above the full Boltzmann equation in our tests.", "The wire is a square one along a, the best of three directions at right angles, whose walls scatter every electron diffusely. Wires in other directions may differ: in our two tests on cubic metals, they gave up to 7% more in NiAl, and about twice as much in ReO₃.", "The mean free path isn't scaled to the converged plasma energy, and its convergence with the mesh for the Fermi surface wasn't checked. With an eighth of the points on the mesh for the Fermi surface, the resistivity comes out within 1%, and the wire's differs by 8%. The full mesh's density of states is within 3% of the converged one. The phonons' own mesh wasn't refined. At q = (0, 0, 0.5), q = (0, 1, 0.5) and q = (0.5, 0.5, 0) in the reciprocal axes of the cell that is given, where a distortion would double the primitive cell, the phonons are merely interpolated, so an instability there could be missed."]}, "run_times": {"this_property": ["r²SCAN single point, 2 runs (6 atoms): 6 s (80 k-points) and 10 s (750 k-points) on 4 vCPUs (AMD EPYC).", "r²SCAN relaxation (6 atoms, 320 k-points, 2 steps): 11 s on 4 vCPUs (AMD EPYC).", "r²SCAN DFPT electron–phonon coupling with its ground state, Boltzmann resistivity and Eliashberg equations (6 atoms, 324 k-points, 12-point q-mesh, 6,144-point fine k- and q-mesh): 25 min on 16 vCPUs (AMD EPYC).", "Together these used 6.7 vCPU-hours."]}}